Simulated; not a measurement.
{"step": "Hf(CH3OH)(MeCp)2(NH)* → Hf(MeCp)2(NH)* + CH3OH*", "abbreviations": {"MeCp": "methylcyclopentadienyl, C6H7"}, "face": "HfN(100)", "about": "Part of a network of reactions for the thermal atomic layer deposition of HfN on itself. The slab was cut from the crystal at rev-vdW-DF2's lattice (a = 4.529 Å), and is 6.9 Å thick, with its lowest 50% of atoms held and Hf and N outermost. In rev-vdW-DF2 it had the lowest surface energy of 6 endings with the film's own formula, of 6 low-index faces that aren't polar, each in its smallest cell. In rev-vdW-DF2's tests of this slab with Cl, CO and an adatom, a finer k-mesh than the energies' moved an energy of adsorption by up to 0.02 eV (1.1%), a wider cell (where the site was the same) by 0.01 eV (0.6%), and more held layers by 0.07 eV (3.0%), where the percentages are of those energies' mean size. Its low work function can bring the program's warning of density in the vacuum, but 7.5 Å more vacuum moved the energies of NH₃, NH₂ and Br by at most 0.001 eV (0.1% of their binding). Vibrations are taken on a rigid slab, so by the reduced mass the stretch of a bond to one of its N, other than H's, can be a quarter or more too low.", "method": "Plane-wave PAW DFT in our DFT code. rev-vdW-DF2 made the structures and vibrations, from starts that learned potentials proposed, and r²SCAN+rVV10, optB88-vdW and RPBE are single points on those structures. optB88-vdW is close kin to rev-vdW-DF2, so their agreement shows little, and RPBE has no dispersion, so it binds large fragments too weakly. A star marks what is adsorbed. Each fragment is alone in its cell on a clean face, where a film that grows is crowded and rough. Energies are electronic, with no zero-point energy unless they say so. The slab is Hf60N60, with its lowest 60 atoms held, in a cell of 1.54 nm² by 27.5 Å, with a dipole correction. Its k-mesh is 2×2 shifted for structures and 3×3 shifted for energies, which are extrapolated from a Gaussian smearing of 0.2 eV. Each energy had a search for lower electronic states. rev-vdW-DF2's also tested for a magnet, and the other methods have spin only where it found one. Wavenumbers are with the slab held still, so by the reduced mass the stretch of a bond to one of its atoms is too low, by up to about half where that atom is much the lighter. Reactants and products are each at their lowest found, and apart, from runs that aren't among those timed here. Atoms count as bonded within 1.22 times the sum of their covalent radii plus 0.1 Å, and hollows of different stacking aren't told apart.", "search": "The learned potential PET-MAD began 18 scans and 40 guesses with the bonds half made, and refined the lowest, which it also tried at 24 other places. Another learned potential climbed from 32 copies of the lowest tops. DFT tried 2 of the lowest paths, and a lower one may exist. Moves between sites and conformers are taken to be faster than the step. One calculator jumped between all these structures, which is the likely cause of any warning on its trajectory's energy.", "known_errors": ["Against 15 barriers of small molecules on Ru, Rh, Ir and NiAl, derived from measurements (three are those of functionals that match molecular beams, one of them RPBE), the mean absolute error was 0.41 eV (46% of the mean size) in rev-vdW-DF2, 0.50 (55%) in r²SCAN+rVV10, 0.35 (39%) in optB88-vdW and 0.16 (18%) in RPBE. On average rev-vdW-DF2 put the 7 from the gas 0.56 eV (77%) too low, the 5 splittings on the surface 0.29 eV (31%) too low and the 3 recombinations 0.28 eV (22%) too high. In rev-vdW-DF2, 29 differences between them of over 0.2 eV (0.87 on average) were 58% off, and 86% had the right sign. So rev-vdW-DF2 missed our pass mark (0.2 eV and 25%, with differences under 50% off and 85% right in sign). RPBE met it. Trends between faces are barely tested. No measured case had a halogen, a precursor or a large ligand, or was on Mo or a silicide.", "In all 26 whole reactions that were checked against tabulated enthalpies (of metal halides, carbonyls and RuO₄), all four methods put the way from the gaseous precursor to the film too far uphill, by a mean 1.6 to 1.9 eV a molecule (47% to 57% of the mean size). Their spread doesn't show this error, and how it's shared among the steps is unknown.", "A random 162 steps were searched again on PET-MAD alone, about three times as hard and from another seed. In rev-vdW-DF2 its top was over 0.1 eV lower (about 14% of a typical barrier) in 24, and that much higher in 11. Only 10 of the lower ones were converged saddles that lead to the products, and those were at most 0.5 eV lower.", "As a test of the program alone, VASP made r²SCAN+rVV10 single points on the same structures for 1099 steps of smaller fragments without spin. Its barriers differed from our DFT code's by a mean 0.004 eV (0.6% of their mean size), and by at most 0.03."], "outcome": "The top is a saddle that was converged on DFT's forces, with a negative curvature along its mode. DFT relaxations from its two sides gave the structures before and after it. Those could stop at 0.05 eV/Å, so either may be a shelf and no true minimum.", "top_above_the_reactants_eV": {"r²SCAN+rVV10": 0.34, "optB88-vdW": 0.15, "RPBE": -0.34}, "reaction_energy_eV": {"r²SCAN+rVV10": -0.79, "optB88-vdW": -0.82, "RPBE": -1.03, "signs": "agree"}, "rates": {"about": "By transition-state theory, at kT/h over the highest in free energy of the top and the two sides, with no tunnelling, diffusion or count of equivalent paths. Where two fragments meet, a constant is per site, and is to be multiplied by both coverages. The adsorbate's atoms vibrate harmonically on a rigid slab, with imaginary modes and those under 50 cm⁻¹ raised to that, which understates the entropy of what is loosely bound.", "°C": [200, 300, 400], "forward": {"rev-vdW-DF2_zero_point_change_to_the_top_eV": 0.02, "rev-vdW-DF2_prefactor_over_the_top_at_300_°C_per_s": "4.2e+13", "log10_rate_constant_per_s": {"rev-vdW-DF2": [12.5, 12.7, 12.9], "r²SCAN+rVV10": [9.8, 10.5, 11.0], "optB88-vdW": [11.8, 12.1, 12.4], "RPBE": [13.0, 13.1, 13.1], "range": [3.2, 2.6, 2.1], "range_without_RPBE": [2.7, 2.2, 1.9]}}, "backward": {"rev-vdW-DF2_zero_point_change_to_the_top_eV": 0.04, "rev-vdW-DF2_prefactor_over_the_top_at_300_°C_per_s": "2.8e+12", "log10_rate_constant_per_s": {"rev-vdW-DF2": [1.6, 3.5, 4.8], "r²SCAN+rVV10": [0.1, 2.2, 3.7], "optB88-vdW": [1.7, 3.5, 4.8], "RPBE": [0.7, 2.7, 4.1], "range": [1.6, 1.3, 1.1], "range_without_RPBE": [1.6, 1.3, 1.1]}}}, "in_rev-vdW-DF2": {"apart": {"Hf(CH3OH)(MeCp)2(NH)*": "Hf to 4 Hf and 1 N; C to 1 Hf (×2); H to 1 Hf; C to 2 Hf; O to 1 Hf; N to 1 Hf", "Hf(MeCp)2(NH)*": "Hf to 4 Hf and 1 N; C to 1 Hf (×3); N to 1 Hf", "CH3OH*": "O to 1 Hf"}, "along_the_path": {"before": {"eV_against_the_top_on_the_structures_mesh": -0.19, "parting_Hf1–O32_Å": 2.64, "bonded": "Hf to 4 Hf and 1 N; C to 1 Hf (×2); H to 1 Hf (×2); O to 1 Hf; N to 1 Hf"}, "top": {"eV_against_the_top_on_the_structures_mesh": 0.0, "parting_Hf1–O32_Å": 3.55, "bonded": "Hf to 4 Hf and 1 N; C to 1 Hf (×2); H to 1 Hf (×2); O to 1 Hf; N to 1 Hf"}, "after": {"eV_against_the_top_on_the_structures_mesh": -0.79, "parting_Hf1–O32_Å": 4.87, "bonded": "Hf to 4 Hf and 1 N; C to 2 Hf; C to 1 Hf (×2); H to 1 Hf; O to 1 Hf; N to 1 Hf"}}, "at_the_top": {"bonds_to_the_slab_Å": {"Hf1–N(s)": [2.24], "Hf1–Hf(s)": [3.08, 3.29, 3.29, 3.48], "C9–Hf(s)": [2.55], "H10–Hf(s)": [2.19], "C24–Hf(s)": [2.7], "H25–Hf(s)": [2.3], "O32–Hf(s)": [2.49], "N34–Hf(s)": [2.09]}, "own_bonds_Å": {"C2–C6": 1.5, "C6–C7": 1.4, "Hf1–C9": 2.55, "C7–C9": 1.47, "Hf1–C11": 2.54, "C9–C11": 1.47, "C6–C13": 1.41, "C11–C13": 1.41, "Hf1–C19": 2.65, "C15–C19": 1.5, "Hf1–C20": 2.61, "C19–C20": 1.43, "Hf1–C22": 2.51, "C20–C22": 1.41, "Hf1–C24": 2.43, "C22–C24": 1.43, "Hf1–C26": 2.53, "C19–C26": 1.41, "C24–C26": 1.45, "C28–O32": 1.44, "Hf1–N34": 2.0}, "bader_charge_e": -0.86, "bader_charges_e": {"Hf1": 1.89, "C2": 0.03, "C6": -0.04, "C7": -0.15, "C9": -0.42, "C11": -0.21, "C13": -0.06, "C15": 0.03, "C19": -0.1, "C20": -0.13, "C22": -0.12, "C24": -0.33, "C26": -0.18, "C28": 0.45, "O32": -1.16, "N34": -1.4}, "work_function_eV": {"clean": 2.87, "with_it": 2.63}, "d_band_centre_of_the_bonded_atoms_when_clean_eV": 1.44, "largest_move_of_a_slab_atom_Å": 0.2, "wavenumbers_cm-1": "81i 52 55 63 72 77 90 98 101 113 118 124 133 144 154 161 165 183 203 227 245 249 272 305 321 328 347 353 472 520 569 586 587 589 594 602 618 625 666 706 749 785 788 808 814 819 846 870 898 927 937 947 959 978 986 992 1014 1020 1034 1037 1047 1063 1079 1129 1158 1191 1200 1219 1248 1321 1339 1348 1360 1362 1366 1382 1394 1398 1429 1434 1437 1442 1448 1460 1475 1488 2626 2870 2902 2922 2939 2942 2971 3000 3000 3005 3011 3016 3035 3100 3116 3117 3118 3136 3413", "structure_Å": "Hf1 0.00 0.00 2.33; C2 -4.51 -0.78 5.16; H3 -4.94 -0.15 5.95; H4 -4.07 -1.66 5.65; H5 -5.34 -1.13 4.52; C6 -3.50 -0.01 4.36; C7 -3.51 0.15 2.97; H8 -4.34 -0.17 2.33; C9 -2.36 0.96 2.54; H10 -2.60 1.89 1.96; C11 -1.65 1.25 3.80; H12 -0.93 2.05 3.91; C13 -2.37 0.66 4.86; H14 -2.08 0.72 5.92; C15 -0.62 -1.93 5.51; H16 -1.66 -1.71 5.23; H17 -0.53 -3.01 5.74; H18 -0.42 -1.38 6.44; C19 0.37 -1.54 4.46; C20 1.28 -0.44 4.56; H21 1.27 0.30 5.36; C22 2.18 -0.49 3.48; H23 3.00 0.20 3.29; C24 1.82 -1.59 2.64; H25 2.54 -2.11 1.99; C26 0.69 -2.24 3.27; H27 0.25 -3.17 2.92; C28 -2.65 -3.52 3.09; H29 -2.57 -4.46 2.52; H30 -3.63 -3.50 3.60; H31 -1.85 -3.47 3.83; O32 -2.57 -2.45 2.14; H33 -2.87 -1.58 2.56; N34 0.96 1.74 2.14; H35 1.59 2.20 2.81; Hf(s) -2.10 1.01 0.01; Hf(s) 1.02 1.82 0.06; Hf(s) -1.38 -2.16 -0.02; Hf(s) 1.81 -1.37 -0.06; N(s) -0.15 -0.17 0.09"}}, "notes": ["Whatever has over nine atoms other than H is in a wider cell than the rest. Each energy is taken against its own cell's clean slab.", "In RPBE the top lies below the reactants or the products, so the barrier is only the rise to the higher of those."], "doubts": ["Some of these results are doubtful; see the notes after them."], "notes_on_the_results": {"doubts": ["Hf(CH3OH)(MeCp)2(NH)* has a pose 0.30 eV lower in rev-vdW-DF2 that counts as broken, though its Hf–O distance is only 2.98 Å, so its energy depends on where a bond is taken to end.", "Hf(MeCp)2(NH)* has a ring that lies on the slab, and holds its Hf by only one carbon, so it's well on the way to splitting."]}, "run_times": ["a search for a fragment's poses with the learned potential PET-MAD (155 atoms): 1,413 s on 16 vCPUs (Intel Xeon).", "a search for a step's saddles with the learned potential PET-MAD (155 atoms): 4,310 s on 16 vCPUs (Intel Xeon).", "rev-vdW-DF2 search for a saddle and its ends in our DFT code, with the learned potential PET-MAD choosing the steps, 2 runs (155 atoms): 1,920 to 2,828 s each on 16 vCPUs (AMD EPYC).", "rev-vdW-DF2 relaxation of a slab in our DFT code (120 atoms): 125 s on 16 vCPUs (AMD EPYC).", "a run of our DFT code that needed more memory, 2 runs (120 to 155 atoms): 345 to 360 s each on 16 vCPUs (AMD EPYC).", "rev-vdW-DF2 single point on a slab in our DFT code, with a search for lower electronic states, 2 runs (120 to 155 atoms): 975 to 1,102 s each on 32 vCPUs (AMD EPYC, Intel Xeon).", "r²SCAN+rVV10 single point on a slab in our DFT code, with a search for lower electronic states, 2 runs (120 to 155 atoms): 780 to 994 s each on 16 vCPUs (AMD EPYC, Intel Xeon).", "optB88-vdW single point on a slab in our DFT code, with a search for lower electronic states, 2 runs (120 to 155 atoms): 206 to 323 s each on 16 vCPUs (AMD EPYC, Intel Xeon).", "RPBE single point on a slab in our DFT code, with a search for lower electronic states, 2 runs (120 to 155 atoms): 226 to 249 s each on 16 vCPUs (AMD EPYC, Intel Xeon).", "rev-vdW-DF2 single point on a slab in our DFT code, with a search for lower electronic states (120 atoms): 122 s on 16 vCPUs (AMD EPYC).", "searches for saddles and their ends with a learned potential, and not DFT (155 atoms): 35 s on one shared H100.", "rev-vdW-DF2 force constants of an adsorbate by finite differences in our DFT code, 6 runs (155 atoms): 1,835 to 4,041 s each on 16 vCPUs (AMD EPYC, Intel Xeon)."]}